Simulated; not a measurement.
{"title": "First ligand exchange, on Si(100)-(2×1), with one OH and one H on each dimer, and every OH on the same side of the row: MoO₂Cl₂ binds at O–H and loses Cl as HCl", "sort": "first ligand exchange", "process": "Steps of this sort occur in a precursor's half-cycle of atomic layer deposition. These molecules and this surface are one of many combinations that were calculated for comparison, and need not be a working process.", "equation": "O–H* + MoO₂Cl₂ → O–MoO₂Cl* + HCl", "notation": "A star marks what is bound to the surface.", "surface": "Si(100)-(2×1), with one OH and one H on each dimer, and every OH on the same side of the row", "molecules": ["MoO₂Cl₂, dichlorodioxomolybdenum", "HCl, hydrogen chloride"], "series": [{"series": "on several surfaces: MoO₂Cl₂ binds at X–H and loses Cl as HCl", "what_changes": "the surface", "here": "Si(100)-(2×1), with one OH and one H on each dimer, and every OH on the same side of the row"}, {"series": "on Si(100)-(2×1), with one OH and one H on each dimer, and every OH on the same side of the row: MoO₂Cl₂ loses one Cl after another, the first as it arrives from the gas", "what_changes": "the number of ligands already lost", "here": 0}], "method": {"slab": "The slab was cut from the bulk crystal, with 7 atomic layers and an H-capped back. The lowest 2 layers and their H are held. The best arrangements from annealing with the learned potential PET-MAD-S were at most 0.01 eV lower in DFT. The cell has r²SCAN+rVV10's own lattice constants. For this record DFT relaxed all but the 32 held atoms of the slab's 84 (Si₅₆H₂₄O₄), in a periodic cell of 10.87 by 10.87 Å at 90° (1.18 nm²) that is 27.5 Å high.", "dft": "Plane-wave PAW DFT in our DFT code, with a cutoff of 540 eV (around which the plane waves fade out), a 2×2 mesh of k-points shifted from Γ by 0.5 and 0.5 of a step, Gaussian smearing of 0.01 eV and a dipole correction. Each gas is one molecule in a box, at the same cutoff. Structures were converged on r²SCAN+rVV10's own forces, to 0.03 eV/Å unless a doubt says otherwise, by our optimiser, in which a learned potential only chooses the next point. Each energy is then a single point with a search for lower electronic states, magnetic ones included. The values in HSE06-D3(BJ), rev-vdW-DF2 and RPBE are such single points on r²SCAN+rVV10's structures, and not those methods' own minima or saddles. RPBE has no dispersion term, so can put a state that dispersion binds, as it does a large adsorbed molecule, far too high.", "search": "Paths were searched with the potential PET-MAD (PET-MAD-S 1.6, learned from r²SCAN without spin), with D3(BJ) added. From 4 choices of reacting atoms it relaxed 191 poses with the bonds half made, tried to climb from 32 of them to saddles, and drove the bonds from 20 other starts, and found 52 paths, repeats included. The choices were of these sorts: at an OH bonded to one Si, with that group's own hydrogen; at an OH bonded to one Si, with that group's own hydrogen, from a start that also touches an OH bonded to one Si. A second learned potential made 168 further searches for saddles and relaxed 200 poses of the adsorbed gas. The path that is given began as the second potential's proposal. 9 of the lowest paths were then tried in DFT. The record gives one that runs downhill from the gas if there is one, and otherwise the lowest, preferring those without side reactions. Each saddle has a negative curvature in DFT, and was followed down on both sides. A lower path, or another reaction altogether, may exist. Any barrier between the gas and the path's start wasn't searched for in DFT.", "clusters": "A value “on a cluster” is the slab's in HSE06-D3(BJ), plus the named method's less HSE06-D3(BJ)'s on H8Cl2MoO4Si3, which is cut from each structure around the reacting atoms, with H on its 6 cut bonds. A gas is its own cluster. Those runs are our DFT code's, all-electron and scalar-relativistic, with the functionals in x2c-TZVPPall with added diffuse functions, and with no counterpoise correction. CCSD(T) is on restricted Hartree–Fock orbitals, with a frozen core and frozen natural orbitals, in x2c-TZVPPall, and MP2 adds the step to x2c-QZVPPall with diffuse functions, without extrapolating. Whatever the cluster leaves out, such as most of a molecule's binding by dispersion, stays the hybrid's. As a test of the cut, the change from r²SCAN+rVV10 to HSE06-D3(BJ) in the barrier differs by 0.03 eV between cluster and slab, or 4% of that value.", "zero_point_terms": "They are harmonic, from the vibrations of 8 atoms at and around the reacting bonds, with all the others held. Each is for r²SCAN+rVV10's own states, and needn't suit a method whose value is between others.", "warnings": "The optimiser's points go through the program's interface for dynamics, which can warn of a trajectory's energy whenever the search jumps to an unrelated structure. A real change of electronic state at a given structure shows against its single point, and is then listed as a doubt."}, "known_errors": ["This sort of step missed our check against measurements. Against 4 measured apparent activation energies, of silanes with silica's OH and of water with Al–CH₃, with zero-point terms added, r²SCAN+rVV10 was off by 0.27 eV on average (31% of their mean size), and too low in 2. On the same structures the error was 0.26 eV (30%) in HSE06-D3(BJ), 0.28 eV (33%) in rev-vdW-DF2, 0.48 eV (56%) in RPBE. Of 5 differences over 0.3 eV between those cases, r²SCAN+rVV10 had the right sign in 3, and was off by 0.45 eV (55%) on average. One reference was measured in supercritical CO₂, and one is our slope through two measured rates. No barrier of a metal precursor, or on a nitride, was checked. As a rough test of energies, one molecule's ligand exchanges in r²SCAN+rVV10 released this share of a whole cycle's measured heat, which includes the film's condensation: 72% for Al₂O₃.", "In 97 random steps of this kind, searched with one potential, a second search with twice the tries found a path more than 0.1 eV lower, or one with no barrier, in 16, where barriers averaged 0.9 eV. Three slower ones hadn't ended, and neither search can find a mechanism that wasn't among its routes.", "On our structures, mostly of non-metals, VASP's single points repeated 133 of r²SCAN+rVV10's barriers to 0.008 eV on average (1% of their mean size), and 159 reaction energies to 0.012 eV (1%). A finer k-mesh moved such values by under 0.01 eV on average (under 1%), and by 0.17 eV at most.", "Energies are electronic ones, extrapolated to no smearing, with no zero-point, thermal or entropy terms and no spin–orbit coupling. They hold for this slab and coverage, and the slab's size wasn't varied for this case."], "reacting_bonds": {"site_and_mechanism": "at an OH bonded to one Si, with that group's own hydrogen", "bonds_to_form": ["H84–Cl88", "Mo85–O83"], "bonds_to_break": ["O83–H84"], "bonds_free_to_break_or_stay": ["Mo85–Cl88"]}, "outcome": "One saddle was found on the path. The path's largest rise is from the adsorbed complex to the products apart.", "values": [{"quantity": "barrier", "definition": "The energy of the saddle less that of the adsorbed complex. The path itself starts 0.14 eV above the latter, and no barrier between those two was calculated.", "eV": {"r²SCAN+rVV10": 0.7, "CCSD(T) on a cluster": 0.7, "HSE06-D3(BJ)": 0.75, "rev-vdW-DF2": 0.69, "RPBE": 0.74, "ωB97M-V on a cluster": 0.74}, "agreement": "The slab's 3 methods with dispersion span 0.06 eV, or 9% of r²SCAN+rVV10's value.", "zero_point_term_to_add_eV": {"r²SCAN+rVV10": -0.15}}, {"quantity": "saddle's energy from the gas", "definition": "The energy of the saddle less that of the reactants apart. It's negative where the saddle lies below the gas's level.", "eV": {"r²SCAN+rVV10": -0.24, "CCSD(T) on a cluster": null, "HSE06-D3(BJ)": -0.3, "rev-vdW-DF2": -0.13, "RPBE": 1.04, "ωB97M-V on a cluster": -0.34}, "agreement": "The slab's 3 methods with dispersion agree on the sign, and span 0.17 eV, or 71% of r²SCAN+rVV10's value. RPBE, without dispersion, has the opposite sign to r²SCAN+rVV10.", "zero_point_term_to_add_eV": {"r²SCAN+rVV10": -0.1}}, {"quantity": "reverse barrier", "definition": "The energy of the saddle less that of the path's end.", "eV": {"r²SCAN+rVV10": 0.11, "CCSD(T) on a cluster": 0.19, "HSE06-D3(BJ)": 0.16, "rev-vdW-DF2": 0.12, "RPBE": 0.29, "ωB97M-V on a cluster": 0.23}, "agreement": "The slab's 3 methods with dispersion span 0.05 eV, or 45% of r²SCAN+rVV10's value.", "zero_point_term_to_add_eV": {"r²SCAN+rVV10": -0.03}}, {"quantity": "largest rise", "definition": "Each method's own largest rise from one state to a later one, between the reactants and the products, among the states that it calculated. In r²SCAN+rVV10 it's from the adsorbed complex to the products apart.", "eV": {"r²SCAN+rVV10": 0.74, "CCSD(T) on a cluster": 0.7, "HSE06-D3(BJ)": 0.75, "rev-vdW-DF2": 0.69, "RPBE": 1.04, "ωB97M-V on a cluster": 0.74}, "agreement": "The slab's 3 methods with dispersion span 0.06 eV, or 8% of r²SCAN+rVV10's value.", "zero_point_term_to_add_eV": {"r²SCAN+rVV10": -0.15}}, {"quantity": "adsorption energy", "definition": "The energy of the adsorbed complex less that of the reactants apart. It's negative where the gas binds, before it reacts. Only places near the reacting sites were searched.", "eV": {"r²SCAN+rVV10": -0.95, "CCSD(T) on a cluster": null, "HSE06-D3(BJ)": -1.05, "rev-vdW-DF2": -0.83, "RPBE": 0.29, "ωB97M-V on a cluster": -1.08}, "agreement": "The slab's 3 methods with dispersion agree on the sign, and span 0.22 eV, or 23% of r²SCAN+rVV10's value. RPBE, without dispersion, has the opposite sign to r²SCAN+rVV10.", "zero_point_term_to_add_eV": {"r²SCAN+rVV10": 0.05}}, {"quantity": "reaction energy", "definition": "The energy of the products apart less that of the reactants apart. It's negative where the step releases energy. The surface after was relaxed from this path's end, and may not be in its lowest form.", "eV": {"r²SCAN+rVV10": -0.21, "CCSD(T) on a cluster": null, "HSE06-D3(BJ)": -0.33, "rev-vdW-DF2": -0.16, "RPBE": 0.47, "ωB97M-V on a cluster": -0.41}, "agreement": "The slab's 3 methods with dispersion agree on the sign, and span 0.17 eV, or 81% of r²SCAN+rVV10's value. RPBE, without dispersion, has the opposite sign to r²SCAN+rVV10.", "zero_point_term_to_add_eV": {"r²SCAN+rVV10": -0.11}}, {"quantity": "reaction energy before anything leaves", "definition": "The energy of the path's end less that of the reactants apart.", "eV": {"r²SCAN+rVV10": -0.35, "CCSD(T) on a cluster": null, "HSE06-D3(BJ)": -0.46, "rev-vdW-DF2": -0.25, "RPBE": 0.75, "ωB97M-V on a cluster": -0.57}, "agreement": "The slab's 3 methods with dispersion agree on the sign, and span 0.21 eV, or 60% of r²SCAN+rVV10's value. RPBE, without dispersion, has the opposite sign to r²SCAN+rVV10.", "zero_point_term_to_add_eV": {"r²SCAN+rVV10": -0.07}}, {"quantity": "desorption energy of what leaves", "definition": "The energy of the products apart less that of the path's end. It includes the surface's relaxation afterwards, and no barrier to it was searched for.", "eV": {"r²SCAN+rVV10": 0.15, "CCSD(T) on a cluster": 0.18, "HSE06-D3(BJ)": 0.12, "rev-vdW-DF2": 0.09, "RPBE": -0.28, "ωB97M-V on a cluster": 0.16}, "agreement": "The slab's 3 methods with dispersion agree on the sign, and span 0.06 eV, or 40% of r²SCAN+rVV10's value. RPBE, without dispersion, has the opposite sign to r²SCAN+rVV10.", "zero_point_term_to_add_eV": {"r²SCAN+rVV10": -0.04}}], "rate_constants": {"about": "log₁₀ of rates in s⁻¹ over one saddle at one site, by harmonic transition-state theory. Each takes its method's energies, and r²SCAN+rVV10's quantum vibrations of the atoms that the zero-point terms cover, with those under 50 cm⁻¹ raised to that. The spread is that of the methods with dispersion. It isn't the whole error, since tunnelling, other paths, anharmonic motion and the other atoms' entropy are left out. None is given where a barrier is too low for the theory, or from a molecule that the method binds by under 3kT. They haven't been checked against measurements, and aren't rates of growth or etching.", "tables": [{"of": "From the gas over the saddle. It's for a free site and an ideal gas at 1 Torr, and holds while adsorbed molecules mostly desorb again. None is given where they would mostly fill the site.", "rates": [{"celsius": 100, "log10_per_second": {"r²SCAN+rVV10": 4.0, "HSE06-D3(BJ)": null, "rev-vdW-DF2": 2.6, "RPBE": -13.2, "ωB97M-V on a cluster": null}}, {"celsius": 200, "log10_per_second": {"r²SCAN+rVV10": 3.2, "HSE06-D3(BJ)": 3.7, "rev-vdW-DF2": 2.0, "RPBE": -10.5, "ωB97M-V on a cluster": 4.2}, "spread_in_decades": 2.2}, {"celsius": 300, "log10_per_second": {"r²SCAN+rVV10": 2.6, "HSE06-D3(BJ)": 3.1, "rev-vdW-DF2": 1.7, "RPBE": -8.6, "ωB97M-V on a cluster": 3.5}, "spread_in_decades": 1.8}, {"celsius": 400, "log10_per_second": {"r²SCAN+rVV10": 2.3, "HSE06-D3(BJ)": 2.7, "rev-vdW-DF2": 1.5, "RPBE": -7.3, "ωB97M-V on a cluster": 3.0}, "spread_in_decades": 1.5}]}, {"of": "From the adsorbed complex over the saddle. The molecule can desorb instead, so this doesn't rank gases by how readily they react.", "rates": [{"celsius": 100, "log10_per_second": {"r²SCAN+rVV10": 5.1, "CCSD(T) on a cluster": null, "HSE06-D3(BJ)": 4.4, "rev-vdW-DF2": 5.2, "RPBE": null, "ωB97M-V on a cluster": 4.5}}, {"celsius": 200, "log10_per_second": {"r²SCAN+rVV10": 6.7, "CCSD(T) on a cluster": null, "HSE06-D3(BJ)": 6.2, "rev-vdW-DF2": 6.8, "RPBE": null, "ωB97M-V on a cluster": 6.3}}, {"celsius": 300, "log10_per_second": {"r²SCAN+rVV10": 7.8, "CCSD(T) on a cluster": null, "HSE06-D3(BJ)": 7.4, "rev-vdW-DF2": 7.9, "RPBE": null, "ωB97M-V on a cluster": 7.4}}, {"celsius": 400, "log10_per_second": {"r²SCAN+rVV10": 8.5, "CCSD(T) on a cluster": null, "HSE06-D3(BJ)": 8.2, "rev-vdW-DF2": 8.6, "RPBE": null, "ωB97M-V on a cluster": 8.2}}]}, {"of": "Backwards from the path's end over the saddle. The molecule can desorb instead, so this doesn't rank gases by how readily they react.", "rates": [{"celsius": 100, "log10_per_second": {"r²SCAN+rVV10": 10.7, "CCSD(T) on a cluster": 9.6, "HSE06-D3(BJ)": null, "rev-vdW-DF2": null, "RPBE": null, "ωB97M-V on a cluster": 9.1}}, {"celsius": 200, "log10_per_second": {"r²SCAN+rVV10": null, "CCSD(T) on a cluster": 10.0, "HSE06-D3(BJ)": null, "rev-vdW-DF2": null, "RPBE": null, "ωB97M-V on a cluster": 9.5}}]}]}, "notes": ["A separate search over sites and conformers found no product of this equation alone that lies more than 0.05 eV below this path's.", "CCSD(T) on a cluster gave no energy for the arriving gas. Its T₁ diagnostic of 0.025 is too large for one reference to be trusted."], "states": {"about": "All of these are r²SCAN+rVV10's, unless a key names another method. An atom's number is its place in the cell, and a bonded neighbour is any atom within about 1.3 times the sum of the covalent radii, which at a saddle can be a mere contact. Energies count from the surface before the step, with any arriving gas far away. An imaginary wavenumber is from DFT's curvature along a direction that the optimiser's model gave, so its size is a lower limit. Stiff vibrations are the harmonic ones above 1300 cm⁻¹, of the atoms around the reacting bonds alone. Bader's charges are left out where their basins were doubtful, and on a slab with covalent bonds between like atoms, where their signs can mislead. Löwdin's are on another scale, and are too positive by the electrons that their orbitals miss, as their mean shows. A slab's gap and edges are those of the whole thin slab at its k-points, surface states and underside included, so they aren't the material's own. Those points omit Γ, so they can overstate even the slab's gap, and serve only to compare states. Where a molecule has no bound empty level, its LUMO is a state of its box. The dipole is the whole cell's, and is positive where its positive end is on top.", "in_order": [{"state": "the surface before the step", "is": "a minimum", "lengths_Å": {"O83–H84": 0.96}, "stiff_vibrations_per_cm": [3814], "bonded_neighbours_Å": {"O83": "H84 0.96, Si56 1.67", "H84": "O83 0.96"}, "loewdin_charges_e": {"O83": -0.75, "H84": 0.43, "mean of all atoms": 0.04}, "gap_eV": {"r²SCAN+rVV10": 1.54, "HSE06-D3(BJ)": 1.99}, "band_edges_from_the_vacuum_eV": {"r²SCAN+rVV10": {"highest_filled": -4.92, "lowest_empty": -3.38}, "HSE06-D3(BJ)": {"highest_filled": -5.22, "lowest_empty": -3.23}}, "dipole_e_Å": 0.22}, {"state": "the arriving gas", "is": "a molecule of MoO₂Cl₂", "lengths_Å": {"Mo85–Cl88": 2.25}, "bonded_neighbours_Å": {"Mo85": "O86 1.68, O87 1.68, Cl89 2.25, Cl88 2.25", "Cl88": "Mo85 2.25"}, "loewdin_charges_e": {"Mo85": 1.56, "Cl88": -0.27, "mean of all atoms": 0.04}, "homo_lumo_gap_eV": {"r²SCAN+rVV10": 4.18, "HSE06-D3(BJ)": 5.28}}, {"state": "the adsorbed complex", "is": "a minimum off the path, the lowest that was found with the gas whole, which may lie at another site", "energy_eV": -0.95, "lengths_Å": {"Mo85–Cl88": 2.32, "Mo85–O83": 2.26, "O86–H82": 1.9}, "stiff_vibrations_per_cm": [3564], "bonded_neighbours_Å": {"H82": "O81 0.97", "O83": "H84 0.98, Si56 1.73, Mo85 2.26", "Mo85": "O87 1.69, O86 1.69, O83 2.26, Cl89 2.27, Cl88 2.32", "O86": "Mo85 1.69", "Cl88": "Mo85 2.32"}, "loewdin_charges_e": {"H82": 0.41, "O83": -0.71, "Mo85": 1.58, "O86": -0.45, "Cl88": -0.34, "mean of all atoms": 0.04}, "gap_eV": {"r²SCAN+rVV10": 0.67, "HSE06-D3(BJ)": 1.24}, "dipole_e_Å": -0.09}, {"state": "the path's start", "is": "a minimum", "energy_eV": -0.8, "lengths_Å": {"H84–Cl88": 2.32, "Mo85–O83": 2.27, "O83–H84": 0.97, "Mo85–Cl88": 2.4}, "other_bonds_since_the_reactants": "O73–Mo85 formed"}, {"state": "the saddle", "is": "a saddle", "energy_eV": -0.24, "lengths_Å": {"H84–Cl88": 1.42, "Mo85–O83": 2.01, "O83–H84": 1.39, "Mo85–Cl88": 2.8}, "angles_deg": {"O83–H84–Cl88": 146, "Mo85–Cl88–H84": 59, "H84–O83–Mo85": 89, "Cl88–Mo85–O83": 65}, "imaginary_wavenumber_per_cm": 343, "stiff_vibrations_per_cm": [1526], "bonded_neighbours_Å": {"O83": "Si56 1.69, Mo85 2.01", "H84": "Cl88 1.42", "Mo85": "O86 1.68, O87 1.69, O83 2.01, O73 2.49, Cl89 2.31, Cl88 2.80", "Cl88": "H84 1.42, Mo85 2.80"}, "loewdin_charges_e": {"O83": -0.74, "H84": 0.28, "Mo85": 1.64, "Cl88": -0.28, "mean of all atoms": 0.04}, "gap_eV": {"r²SCAN+rVV10": 1.35, "HSE06-D3(BJ)": 1.94}, "dipole_e_Å": -0.22, "other_bonds_since_the_reactants": "O73–Mo85 formed"}, {"state": "the path's end", "is": "a minimum", "energy_eV": -0.35, "lengths_Å": {"H84–Cl88": 1.29, "Mo85–O83": 1.89, "O83–H84": 2.58, "Mo85–Cl88": 3.28}, "stiff_vibrations_per_cm": [2885], "bonded_neighbours_Å": {"O83": "Si56 1.67, Mo85 1.89", "H84": "Cl88 1.29", "Mo85": "O86 1.68, O87 1.69, O83 1.89, O73 2.54, Cl89 2.32", "Cl88": "H84 1.29"}, "loewdin_charges_e": {"O83": -0.74, "H84": 0.27, "Mo85": 1.66, "Cl88": -0.15, "mean of all atoms": 0.04}, "gap_eV": {"r²SCAN+rVV10": 1.55, "HSE06-D3(BJ)": 1.99}, "dipole_e_Å": -0.19, "other_bonds_since_the_reactants": "O73–Mo85 formed"}, {"state": "the surface after the step", "is": "a minimum", "lengths_Å": {"Mo85–O83": 1.86}, "bonded_neighbours_Å": {"O83": "Si56 1.68, Mo85 1.86", "Mo85": "O86 1.68, O87 1.69, O83 1.86, Cl89 2.29"}, "loewdin_charges_e": {"O83": -0.71, "Mo85": 1.67, "mean of all atoms": 0.04}, "gap_eV": {"r²SCAN+rVV10": 1.54, "HSE06-D3(BJ)": 1.99}, "band_edges_from_the_vacuum_eV": {"r²SCAN+rVV10": {"highest_filled": -5.34, "lowest_empty": -3.79}, "HSE06-D3(BJ)": {"highest_filled": -5.6, "lowest_empty": -3.62}}, "dipole_e_Å": -0.05}, {"state": "the leaving gas", "is": "a molecule of HCl", "lengths_Å": {"H84–Cl88": 1.28}, "stiff_vibrations_per_cm": [2971], "bonded_neighbours_Å": {"H84": "Cl88 1.28", "Cl88": "H84 1.28"}, "loewdin_charges_e": {"H84": 0.28, "Cl88": -0.19, "mean of all atoms": 0.05}, "homo_lumo_gap_eV": {"r²SCAN+rVV10": 7.77, "HSE06-D3(BJ)": 8.29}}]}, "structures": {"about": "Positions in Å of the reacting groups and the atoms that hold them, with the vacuum along +z. The slab is periodic in its plane, so two bonded atoms may be printed a cell apart. The minima and saddles are r²SCAN+rVV10's.", "the path's start": "Si56 11.45 2.20 14.89; O73 13.49 5.16 16.49; O83 11.24 2.66 16.54; H84 11.75 2.13 17.17; Mo85 11.20 4.71 17.52; O86 9.71 4.36 18.21; O87 10.83 5.16 15.91; Cl88 12.70 3.40 18.85; Cl89 11.70 6.68 18.55", "the saddle": "Si56 11.48 2.23 14.91; O73 13.42 5.00 16.47; O83 11.37 2.79 16.50; H84 12.12 2.39 17.60; Mo85 11.14 4.58 17.36; O86 9.69 4.30 18.15; O87 10.70 5.42 15.96; Cl88 12.66 2.76 18.86; Cl89 12.01 6.18 18.78", "the path's end": "Si56 11.48 2.24 14.91; O73 13.40 4.97 16.46; O83 11.35 2.80 16.47; H84 12.93 1.51 18.04; Mo85 11.09 4.44 17.38; O86 9.67 4.12 18.22; O87 10.64 5.52 16.17; Cl88 12.93 2.30 19.06; Cl89 12.18 5.67 19.02"}, "run_times": ["search for the step's paths with the learned potential PET-MAD and D3(BJ) (89 atoms): 1,628 s on 16 vCPUs (AMD EPYC).", "first guesses at the step's saddles with the learned potential PET-MAD and D3(BJ) (89 atoms): 320 s on 16 vCPUs (AMD EPYC).", "searches for saddles and their ends with a learned potential, and not DFT, 3 runs (89 atoms): 26 to 59 s each on one shared H100.", "turning groups about their bonds, with no energies: 2 s on 4 vCPUs (Intel Xeon).", "relaxations with a learned potential, and not DFT, 2 runs (87 to 89 atoms): 26 to 27 s each on one shared H100.", "checks of the proposed structures with the learned potential PET-MAD and D3(BJ), 2 runs (89 atoms): 27 to 190 s each on 8 vCPUs (Intel Xeon).", "r²SCAN+rVV10 relaxation in our DFT code, with the learned potential PET-MAD choosing the steps, 10 runs (84 to 89 atoms): 30 to 99 s each on 16 vCPUs (AMD EPYC, Intel Xeon).", "r²SCAN+rVV10 single point in our DFT code, with a search for lower electronic states, 13 runs (84 to 89 atoms): 52 to 198 s each on 16 vCPUs (AMD EPYC, Intel Xeon).", "r²SCAN+rVV10 relaxation of a molecule in our DFT code, with the learned potential PET-MAD choosing the steps, 2 runs (2 to 5 atoms): 17 to 25 s each on 8 vCPUs (AMD EPYC).", "r²SCAN+rVV10 single point of a molecule in our DFT code, with a search for lower electronic states, 2 runs (2 to 5 atoms): 23 to 25 s each on 8 vCPUs (AMD EPYC).", "r²SCAN+rVV10 search for saddles and their ends in our DFT code, with the learned potential PET-MAD choosing the steps (89 atoms): 1,542 s on 16 vCPUs (Intel Xeon).", "search for the lowest product with the learned potential PET-MAD and D3(BJ) (89 atoms): 313 s on 16 vCPUs (AMD EPYC).", "rev-vdW-DF2 single point of a molecule in our DFT code, with a search for lower electronic states, 2 runs (2 to 5 atoms): 14 to 18 s each on 8 vCPUs (AMD EPYC).", "RPBE single point of a molecule in our DFT code, with a search for lower electronic states, 2 runs (2 to 5 atoms): 8 to 9 s each on 8 vCPUs (AMD EPYC).", "HSE06-D3(BJ) single point of a molecule in our DFT code, with a search for lower electronic states, 2 runs (2 to 5 atoms): 13 to 19 s each on 8 vCPUs (AMD EPYC).", "rev-vdW-DF2 single point in our DFT code, with a search for lower electronic states (84 atoms): 32 s on 16 vCPUs (AMD EPYC).", "RPBE single point in our DFT code, with a search for lower electronic states (84 atoms): 43 s on 16 vCPUs (AMD EPYC).", "HSE06-D3(BJ) single point in our DFT code, with a search for lower electronic states (84 atoms): 13 s on one H200.", "rev-vdW-DF2 single points on 4 structures in our DFT code, with a search for lower electronic states (89 atoms): 724 s on 16 vCPUs (Intel Xeon).", "RPBE single points on 4 structures in our DFT code, with a search for lower electronic states (89 atoms): 281 s on 16 vCPUs (Intel Xeon).", "HSE06-D3(BJ) single points on 4 structures in our DFT code, with a search for lower electronic states (89 atoms): 54 s on one H200.", "r²SCAN+rVV10 force constants by finite differences in our DFT code, 5 runs (84 to 89 atoms): 129 to 924 s each on 16 vCPUs (AMD EPYC, Intel Xeon).", "r²SCAN+rVV10 force constants by finite differences in our DFT code, 2 runs (2 to 5 atoms): 28 to 70 s each on 8 vCPUs (AMD EPYC).", "single points of a molecule or a capped cluster in HSE06-D3(BJ), ωB97M-V, r²SCAN+rVV10, in a triple-zeta basis, in our DFT code, 7 runs (2 to 18 atoms): 5 to 56 s each on 8 vCPUs (AMD EPYC, Intel Xeon).", "CCSD(T) of a molecule or a capped cluster in a triple-zeta basis, with MP2 in a quadruple-zeta one, in our DFT code, 2 runs (2 to 13 atoms): 8 to 43 s each on 8 vCPUs (AMD EPYC).", "CCSD(T) of a molecule or a capped cluster in a triple-zeta basis, with MP2 in a quadruple-zeta one, in our DFT code (5 atoms): 16 s on 16 vCPUs (AMD EPYC).", "CCSD(T) of a molecule or a capped cluster in a triple-zeta basis, with MP2 in a quadruple-zeta one, in our DFT code, 4 runs (16 to 18 atoms): 69 to 119 s each on 32 vCPUs (AMD EPYC)."]}